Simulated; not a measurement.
{"title": "GeH₃Cl(g) → GeH₃* + Cl*, at the two atoms of one dimer (bare Si and bare Si) on otherwise Cl-covered Si(001)-2×1", "sort": "dissociative adsorption", "process": "epitaxy on Si from the vapour, or its doping, pretreatment or contamination", "equation": "GeH₃Cl(g) → GeH₃* + Cl*", "surface": "Cl-covered Si(001)-2×1: rows of dimers, eight to a cell. Each dangling bond bears Cl, except at the reacting site. The site is the two atoms of one dimer (Si and Si), which are bare. What it costs to uncover a site isn't counted. In the equation, * marks a group on the surface.", "molecules": ["chlorogermane"], "series": [{"series": "dissociative adsorption, as the reaction changes (crystal: Si; face: (001)-2×1; cover of the other sites: Cl; at the two atoms of one dimer (bare Si and bare Si))", "what_changes": "the reaction", "here": "GeH₃Cl(g) → GeH₃* + Cl*"}, {"series": "dissociative adsorption, as the cover of the other sites changes (reaction: GeH₃Cl(g) → GeH₃* + Cl*; crystal: Si; face: (001)-2×1; at the two atoms of one dimer (bare Si and bare Si))", "what_changes": "the cover of the other sites", "here": "Cl"}], "method": {"slab": "The slab has 7 atomic layers, and was built at the bulk's r²SCAN+rVV10 lattice constants. Its lowest two layers are held, as is the underside's ending of H. The top's reconstruction and cover were chosen, and weren't tested against others. For this record DFT relaxed all but the 64 held atoms of the slab's 158 (Si₁₁₂H₃₂Cl₁₄), in a periodic cell of 15.37 by 15.37 Å at 90° (2.36 nm²) that is 27.5 Å high. Any DFT that went into making the slab beforehand, as for its lattice constants, was done in our DFT code, another plane-wave PAW code.", "dft": "Plane-wave PAW DFT in VASP 6.6.1, with a cutoff of 500 eV, the single k-point (0.25, 0.25), Gaussian smearing of 0.02 eV and a dipole correction. Each gas is one molecule in a box, at the same cutoff. The PAW datasets are VASP's Cl_h, Ge_d, H_GW and Si, whose projectors are applied in real space on slabs. Structures were converged on r²SCAN+rVV10's own forces, to 0.03 eV/Å unless a doubt says otherwise, by our optimiser, in which a learned potential only chooses the next point. Each energy is then a single point from a fresh start, with its total moment held at a whole number. Where a closed shell on a slab had orbitals that polarise easily, or a narrow gap, a start with opposed moments was tried too, and a triplet if that won, if the gap was narrow or, in r²SCAN+rVV10, if one atom had filled and empty levels close together. A molecule with a small gap was tried at other total moments. Other methods began from r²SCAN+rVV10's moments, and on a slab kept an open shell's total. The lowest state is given, and that search can miss a lower one. The values in HSE06-D3(BJ), rev-vdW-DF2 and RPBE are such single points on r²SCAN+rVV10's structures, and not those methods' own minima or saddles. RPBE has no dispersion term, so can put a state that dispersion binds, as it does a large adsorbed molecule, far too high. Short launches in RPBE start each run, seed its spins, and print the charges of r²SCAN+rVV10's orbitals, which they then hold still. Their energies and forces, of which VASP can warn, aren't used.", "search": "Paths were searched with the potential PET-MAD (PET-MAD-S 1.6, learned from r²SCAN without spin), with D3(BJ) added. From 2 choices of reacting atoms it relaxed 102 poses with the bonds half made, tried to climb from 10 of them to saddles, and drove the bonds from 26 other starts, and found 7 paths, repeats included. One of the lowest paths was then tried in DFT. Each saddle has a negative curvature in DFT, and was followed down on both sides. A lower path, or another reaction altogether, may exist. Any barrier between the gas and the path's start wasn't searched for in DFT.", "clusters": "A value “on a cluster” is the slab's in HSE06-D3(BJ), plus the named method's less HSE06-D3(BJ)'s on H15ClGeSi9, which is cut from each structure around the reacting atoms, with H on its 12 cut bonds. A gas is its own cluster. Those runs are PySCF's, all-electron and scalar-relativistic (X2C), with density fitting and no counterpoise correction. The functionals are in x2c-TZVPPall with added diffuse functions, and the VV10 and rVV10 terms are evaluated on densities that were converged without them. Whatever the cluster leaves out, such as most of a molecule's binding by dispersion, stays the hybrid's. As a test of the cut, the change from r²SCAN+rVV10 to HSE06-D3(BJ) in the barrier differs by 0.03 eV between cluster and slab, or 17% of that value. In six other cases, ωB97M-V's values on a cluster lay a mean 0.07 eV (6%) from its values on the whole slab in our DFT code, mostly binding more, and 0.19 eV (25%) for one adsorption.", "zero_point_terms": "They are harmonic, from the vibrations of 11 atoms at and around the reacting bonds, with all the others held. Each is for r²SCAN+rVV10's own states, and needn't suit a method whose value is between others. DFT's are from central differences of 0.03 Å, which soften the turning of an X–H, so that a free H₂'s or HF's reads up to about 200i cm⁻¹. "}, "known_errors": ["This sort of step missed our check against measurements. Against 3 measured activation energies of hydrides' and HCl's sticking on Si(001) and Ge(001), with zero-point terms added and the lowest of our mechanisms for each, r²SCAN+rVV10 was off by 0.33 eV on average (98% of their mean size), and too low in each. On the same structures the error was 0.26 eV (77%) in HSE06-D3(BJ), 0.21 eV (62%) in rev-vdW-DF2, 0.19 eV (57%) in RPBE. An apparent activation energy of sticking is only a rough measure of the saddle's energy from the gas. These checks, and any counts of repeated searches, are from calculations in our DFT code, another code. On our DFT code's structures for 81 cases, VASP's barriers and energies differed from that code's by a mean 0.016 eV in r²SCAN+rVV10 (1.4% of their mean size), by 0.009 eV or less in HSE06-D3(BJ) and RPBE (under 1%), and by 0.031 eV in rev-vdW-DF2 (3%). In the 38 quickest of 64 cases that were repeated whole, r²SCAN+rVV10's values differed by a median 0.013 eV (1%). But three of those searches ended with another path or site, and had values up to fourfold, or 1.5 eV, apart.", "In 94 random steps of this kind, a second search with two to four times the tries found a path more than 0.1 eV lower, or one with no barrier, in 6, where barriers averaged 1.0 eV. Six slower ones hadn't ended, and neither search can find a mechanism that wasn't among its routes.", "In our DFT code, a finer k-mesh moved barriers and reaction energies by under 0.01 eV on average (under 1%), and by 0.17 eV at most.", "Energies are electronic ones, extrapolated to no smearing, with no zero-point, thermal or entropy terms and no spin–orbit coupling. They hold for this slab and coverage, and the slab's size wasn't varied for this case."], "reacting_bonds": {"site_and_mechanism": "GeH₃ goes to a surface Si atom and Cl to the other", "bonds_to_form": ["Ge159–Si12", "Cl160–Si11"], "bonds_to_break": ["Ge159–Cl160"]}, "outcome": "One saddle was found on the path.", "values": [{"quantity": "barrier", "definition": "The energy of the saddle less that of the path's start.", "eV": {"r²SCAN+rVV10": 0.15, "HSE06-D3(BJ)": 0.14, "rev-vdW-DF2": 0.15, "RPBE": 0.14, "ωB97M-V on a cluster": 0.27}, "agreement": "The slab's 3 methods with dispersion span 0.01 eV, or 7% of r²SCAN+rVV10's value.", "zero_point_term_to_add_eV": {"r²SCAN+rVV10": -0.02}}, {"quantity": "saddle's energy from the gas", "definition": "The energy of the saddle less that of the reactants apart. It's negative where the saddle lies below the gas's level.", "eV": {"r²SCAN+rVV10": -0.73, "HSE06-D3(BJ)": -0.89, "rev-vdW-DF2": -0.74, "RPBE": -0.03, "ωB97M-V on a cluster": -0.75}, "agreement": "The slab's 3 methods with dispersion agree on the sign, and span 0.16 eV, or 22% of r²SCAN+rVV10's value.", "zero_point_term_to_add_eV": {"r²SCAN+rVV10": 0.01}}, {"quantity": "reverse barrier", "definition": "The energy of the saddle less that of the path's end.", "eV": {"r²SCAN+rVV10": 2.1, "HSE06-D3(BJ)": 2.05, "rev-vdW-DF2": 1.88, "RPBE": 1.8, "ωB97M-V on a cluster": 2.15}, "agreement": "The slab's 3 methods with dispersion span 0.22 eV, or 10% of r²SCAN+rVV10's value.", "zero_point_term_to_add_eV": {"r²SCAN+rVV10": -0.02}}, {"quantity": "adsorption energy", "definition": "The energy of the path's start less that of the reactants apart. It's negative where the gas binds. In that state Si11–Cl160 formed already, though none of the step's bonds has parted. Only places near the reacting sites were searched.", "eV": {"r²SCAN+rVV10": -0.89, "HSE06-D3(BJ)": -1.03, "rev-vdW-DF2": -0.89, "RPBE": -0.17, "ωB97M-V on a cluster": -1.02}, "agreement": "The slab's 3 methods with dispersion agree on the sign, and span 0.14 eV, or 16% of r²SCAN+rVV10's value. RPBE, without dispersion, has the same sign as r²SCAN+rVV10.", "zero_point_term_to_add_eV": {"r²SCAN+rVV10": 0.03}}, {"quantity": "reaction energy", "definition": "The energy of the path's end less that of the reactants apart. It's negative where the step releases energy. The product is the minimum in which this path ends, and may not be the lowest.", "eV": {"r²SCAN+rVV10": -2.84, "HSE06-D3(BJ)": -2.94, "rev-vdW-DF2": -2.62, "RPBE": -1.83, "ωB97M-V on a cluster": -2.89}, "agreement": "The slab's 3 methods with dispersion agree on the sign, and span 0.32 eV, or 11% of r²SCAN+rVV10's value. RPBE, without dispersion, has the same sign as r²SCAN+rVV10.", "zero_point_term_to_add_eV": {"r²SCAN+rVV10": 0.04}}], "rate_constants": {"about": "log₁₀ of rates in s⁻¹ over one saddle at one site, by harmonic transition-state theory. Each takes its method's energies, and r²SCAN+rVV10's quantum vibrations of the atoms that the zero-point terms cover, with those under 50 cm⁻¹ raised to that. The spread is that of the methods with dispersion. It isn't the whole error, since tunnelling, other paths, anharmonic motion and the other atoms' entropy are left out. None is given where a barrier is too low for the theory, or from a molecule that the method binds by under 3kT. They haven't been checked against measurements, and aren't rates of growth or etching.", "tables": [{"of": "From the gas over the saddle. It's for a free site and an ideal gas at 1 Torr, and holds while adsorbed molecules mostly desorb again. None is given where they would mostly fill the site.", "rates": [{"celsius": 1000, "log10_per_second": {"r²SCAN+rVV10": 4.5, "HSE06-D3(BJ)": null, "rev-vdW-DF2": 4.5, "RPBE": 1.7, "ωB97M-V on a cluster": null}}]}, {"of": "From the path's start over the saddle. The molecule can desorb instead, so this doesn't rank gases by how readily they react.", "rates": [{"celsius": 400, "log10_per_second": {"r²SCAN+rVV10": 11.5, "HSE06-D3(BJ)": 11.7, "rev-vdW-DF2": 11.5, "RPBE": null, "ωB97M-V on a cluster": 10.7}, "spread_in_decades": 1.0}, {"celsius": 600, "log10_per_second": {"r²SCAN+rVV10": 11.8, "HSE06-D3(BJ)": 11.9, "rev-vdW-DF2": 11.8, "RPBE": null, "ωB97M-V on a cluster": 11.1}, "spread_in_decades": 0.8}, {"celsius": 800, "log10_per_second": {"r²SCAN+rVV10": 12.0, "HSE06-D3(BJ)": 12.0, "rev-vdW-DF2": 12.0, "RPBE": null, "ωB97M-V on a cluster": 11.4}, "spread_in_decades": 0.6}, {"celsius": 1000, "log10_per_second": {"r²SCAN+rVV10": 12.1, "HSE06-D3(BJ)": 12.1, "rev-vdW-DF2": 12.1, "RPBE": null, "ωB97M-V on a cluster": 11.6}, "spread_in_decades": 0.5}]}, {"of": "Backwards from the path's end over the saddle.", "rates": [{"celsius": 400, "log10_per_second": {"r²SCAN+rVV10": -3.1, "HSE06-D3(BJ)": -2.6, "rev-vdW-DF2": -1.4, "RPBE": -0.8, "ωB97M-V on a cluster": -3.4}, "spread_in_decades": 2.0}, {"celsius": 600, "log10_per_second": {"r²SCAN+rVV10": 0.5, "HSE06-D3(BJ)": 0.9, "rev-vdW-DF2": 1.8, "RPBE": 2.3, "ωB97M-V on a cluster": 0.3}, "spread_in_decades": 1.5}, {"celsius": 800, "log10_per_second": {"r²SCAN+rVV10": 2.8, "HSE06-D3(BJ)": 3.1, "rev-vdW-DF2": 3.8, "RPBE": 4.2, "ωB97M-V on a cluster": 2.6}, "spread_in_decades": 1.2}, {"celsius": 1000, "log10_per_second": {"r²SCAN+rVV10": 4.3, "HSE06-D3(BJ)": 4.6, "rev-vdW-DF2": 5.2, "RPBE": 5.5, "ωB97M-V on a cluster": 4.2}, "spread_in_decades": 1.0}]}]}, "notes": ["HSE06-D3(BJ)'s exact exchange is on VASP's coarser grid (PRECFOCK = Fast). "], "states": {"about": "All of these are r²SCAN+rVV10's, unless a key names another method. An atom's number is its place in the cell, and a bonded neighbour is any atom within about 1.3 times the sum of the covalent radii, which at a saddle can be a mere contact. Energies count from the surface before the step, with any arriving gas far away. An imaginary wavenumber is from DFT's curvature along a direction that the optimiser's model gave, so its size is roughly a lower limit. Stiff vibrations are the harmonic ones above 1300 cm⁻¹, of the atoms around the reacting bonds alone. A slab's gap and edges are those of the whole thin slab at its k-points, surface states and underside included, so they aren't the material's own. Those points omit Γ, so they can overstate even the slab's gap, and serve only to compare states. Where a molecule has no bound empty level, its LUMO is a state of its box. The dipole is the whole cell's, and is positive where its positive end is on top. Bader's charges are left out where their basins were doubtful, and on a slab with covalent bonds between like atoms, where their signs can mislead. Hirshfeld's are on another scale, and are usually several times smaller. ", "in_order": [{"state": "the surface before the step", "is": "a minimum", "bonded_neighbours_Å": {"Si11": "Si12 2.30, Si27 2.38, Si23 2.38", "Si12": "Si11 2.30, Si28 2.33, Si24 2.33"}, "hirshfeld_charges_e": {"Si11": -0.05, "Si12": 0.11}, "gap_eV": {"r²SCAN+rVV10": 1.17, "HSE06-D3(BJ)": 1.56}, "band_edges_from_the_vacuum_eV": {"r²SCAN+rVV10": {"highest_filled": -6.07, "lowest_empty": -4.9}, "HSE06-D3(BJ)": {"highest_filled": -6.32, "lowest_empty": -4.76}}, "dipole_e_Å": -1.1}, {"state": "the arriving gas", "is": "a molecule of GeH₃Cl", "lengths_Å": {"Ge159–Cl160": 2.15}, "stiff_vibrations_per_cm": [2162, 2181, 2182], "bonded_neighbours_Å": {"Ge159": "H161 1.52, H163 1.52, H162 1.52, Cl160 2.15", "Cl160": "Ge159 2.15"}, "hirshfeld_charges_e": {"Ge159": 0.33, "Cl160": -0.18}, "homo_lumo_gap_eV": {"r²SCAN+rVV10": 6.63, "HSE06-D3(BJ)": 7.33}}, {"state": "the path's start", "is": "a minimum", "energy_eV": -0.89, "lengths_Å": {"Ge159–Si12": 3.64, "Cl160–Si11": 2.34, "Ge159–Cl160": 2.26}, "stiff_vibrations_per_cm": [2163, 2208, 2231], "bonded_neighbours_Å": {"Si11": "Cl160 2.34, Si23 2.35, Si27 2.35, Si12 2.38", "Si12": "Si28 2.38, Si24 2.38, Si11 2.38", "Ge159": "H161 1.51, H162 1.51, H163 1.52, Cl160 2.26", "Cl160": "Ge159 2.26, Si11 2.34"}, "hirshfeld_charges_e": {"Si11": 0.08, "Si12": -0.1, "Ge159": 0.36, "Cl160": 0.03}, "gap_eV": {"r²SCAN+rVV10": 1.45, "HSE06-D3(BJ)": 1.84}, "dipole_e_Å": -0.42}, {"state": "the saddle", "is": "a saddle", "energy_eV": -0.73, "lengths_Å": {"Ge159–Si12": 3.15, "Cl160–Si11": 2.21, "Ge159–Cl160": 2.45}, "angles_deg": {"Cl160–Ge159–Si12": 75, "Ge159–Cl160–Si11": 104}, "stiff_vibrations_per_cm": [2118, 2165, 2217], "bonded_neighbours_Å": {"Si11": "Cl160 2.21, Si23 2.34, Si27 2.34, Si12 2.37", "Si12": "Si11 2.37, Si24 2.38, Si28 2.38", "Ge159": "H162 1.51, H161 1.51, H163 1.53, Cl160 2.45", "Cl160": "Si11 2.21, Ge159 2.45"}, "hirshfeld_charges_e": {"Si11": 0.08, "Si12": -0.07, "Ge159": 0.32, "Cl160": 0.01}, "gap_eV": {"r²SCAN+rVV10": 1.5, "HSE06-D3(BJ)": 1.88}, "dipole_e_Å": -0.62}, {"state": "the path's end", "is": "a minimum", "energy_eV": -2.84, "lengths_Å": {"Ge159–Si12": 2.4, "Cl160–Si11": 2.06, "Ge159–Cl160": 4.1}, "stiff_vibrations_per_cm": [2144, 2171, 2179], "bonded_neighbours_Å": {"Si11": "Cl160 2.06, Si23 2.36, Si27 2.36, Si12 2.42", "Si12": "Si24 2.36, Si28 2.36, Si11 2.42, Ge159 2.40", "Ge159": "H161 1.52, H162 1.52, H163 1.52, Si12 2.40", "Cl160": "Si11 2.06"}, "hirshfeld_charges_e": {"Si11": 0.1, "Si12": 0.01, "Ge159": 0.16, "Cl160": -0.09}, "gap_eV": {"r²SCAN+rVV10": 1.84, "HSE06-D3(BJ)": 2.29}, "dipole_e_Å": -1.03}]}, "structures": {"about": "Positions in Å of the reacting groups and the atoms that hold them, with the vacuum along +z. The slab is periodic in its plane, so two bonded atoms may be printed a cell apart. The minima and saddles are r²SCAN+rVV10's.", "the path's start": "Si11 8.66 7.69 14.77; Si12 10.99 7.69 15.26; Si23 7.80 5.76 13.74; Si24 11.41 5.86 13.79; Si27 7.80 9.62 13.74; Si28 11.41 9.52 13.79; Ge159 9.19 7.70 18.43; Cl160 7.57 7.68 16.85; H161 9.94 6.40 18.18; H162 9.93 8.99 18.18; H163 8.28 7.69 19.64", "the saddle": "Si11 8.56 7.69 14.81; Si12 10.90 7.68 15.19; Si23 7.79 5.75 13.75; Si24 11.42 5.83 13.79; Si27 7.79 9.62 13.75; Si28 11.42 9.54 13.79; Ge159 10.00 7.67 18.20; Cl160 7.91 7.69 16.92; H161 10.73 6.35 18.11; H162 10.74 8.99 18.13; H163 9.03 7.66 19.38", "the path's end": "Si11 8.43 7.69 14.98; Si12 10.85 7.69 15.06; Si23 7.79 5.77 13.76; Si24 11.43 5.78 13.78; Si27 7.79 9.60 13.76; Si28 11.43 9.59 13.79; Ge159 11.70 7.68 17.29; Cl160 7.62 7.69 16.88; H161 12.54 6.43 17.51; H162 12.56 8.92 17.50; H163 10.52 7.70 18.26"}, "run_times": ["relaxations with the learned potential PET-MAD and D3(BJ) (158 atoms): 81 s on 8 vCPUs (AMD EPYC).", "search for the step's paths with the learned potential PET-MAD and D3(BJ) (163 atoms): 4,098 s on 16 vCPUs (AMD EPYC).", "single points of a molecule or a capped cluster in HSE06-D3(BJ), ωB97M-V, r²SCAN+rVV10, in a triple-zeta basis, in PySCF, 2 runs (5 to 21 atoms): 32 to 211 s each on 8 vCPUs (AMD EPYC).", "single points of a molecule or a capped cluster in HSE06-D3(BJ), ωB97M-V, r²SCAN+rVV10, in a triple-zeta basis, in PySCF, 3 runs (26 atoms): 189 to 213 s each on 16 vCPUs (AMD EPYC)."]}